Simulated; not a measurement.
{"formula": "TlFeP3O9", "space_group": "P1", "property": "effective masses", "method": {"name": "r²SCAN+U without spin–orbit coupling or phonons, as the bare bands' conductivity masses, averaged over each edge's carriers at 300 K", "program": "The DFT code and BoltzTraP2 26.3.1"}, "notes": ["A carrier's mass is the harmonic mean over directions.", "The distance to the next band is the least at one k-point, among the states within 0.1 eV of the edge.", "Spin–orbit coupling on its heavy atoms can change the masses markedly.", "The moments are held in their order, which a real crystal may have lost at 300 K. Another order, even of nearly the same energy, can halve or double a heavy mass.", "Values are capped at 50 mₑ. A heavier mass is only rough, and the interpolation's noise can make it far too light.", "These masses can depend strongly on the U, and with the same U two codes differed by a quarter in one of our tests. Real carriers in such a crystal may hop as small polarons, which are left out.", "The remaining notes are on the crystal's structure and ground state.", "In our tests on oxides, the gap in r²SCAN with a U missed measured ones by 0.5 eV on average, and was about as often too wide as too narrow.", "With spin–orbit coupling a gap in r²SCAN+U is usually too narrow, so it needn't be nearer the real one than the gap without.", "r²SCAN+U can choose the wrong magnetic order, or give one to a crystal that really has none.", "With a U, an order of the d orbitals can distort a crystal far more than it really does."], "caution": "Some of these results are doubtful; see the notes after them.", "structure": {"cell": {"a": 6.452, "b": 6.478, "c": 6.504, "alpha": 107.33, "beta": 107.38, "gamma": 107.54}, "sites": [["Tl", "1a", 0, 0, 0], ["Fe", "1a", 0.5084, 0.508, 0.5097], ["P", "1a", 0.4056, 0.9903, 0.5482], ["P", "1a", 0.5475, 0.4065, 0.9894], ["P", "1a", 0.9882, 0.5477, 0.4055], ["O", "1a", 0.1305, 0.7954, 0.3975], ["O", "1a", 0.1479, 0.426, 0.4481], ["O", "1a", 0.3959, 0.1338, 0.7928], ["O", "1a", 0.42, 0.4444, 0.1431], ["O", "1a", 0.4467, 0.1458, 0.4227], ["O", "1a", 0.5655, 0.8707, 0.6016], ["O", "1a", 0.6063, 0.5697, 0.8748], ["O", "1a", 0.7936, 0.3948, 0.1338], ["O", "1a", 0.8683, 0.5982, 0.5655]], "relaxed_in": "r²SCAN+U (U = 2.5 eV on Fe)", "starting_structure": "a guess, made by putting other elements into another crystal's structure, and relaxing or resizing it with learned potentials"}, "values": {"electron_mass_mₑ": 12, "electron_masses_by_direction_mₑ": {"along [110]": 6.7, "normal to the ab plane": 11, "along [1−10]": "over 50"}, "electron_density_of_states_mass_mₑ": 6.9, "effective_density_of_conduction_states_at_300_K_per_cm3": 4.6e+20, "distance_to_the_next_conduction_band_of_its_spin_eV": 0.07, "hole_mass_mₑ": "over 50", "hole_masses_by_direction_mₑ": {"at 8° from the normal to the ab plane": "over 50", "at 26° from b": "over 50", "at 7° from a": "over 50"}, "hole_density_of_states_mass_mₑ": 26, "effective_density_of_valence_states_at_300_K_per_cm3": 3.2e+21, "distance_to_the_next_valence_band_of_its_spin_eV": 1.64}, "ground_state": {"method": "r²SCAN+U", "program": "dft", "energy_above_hull_meV_per_atom": 0, "magnetic_order": "antiferromagnetic"}, "notes_on_the_results": {"notes": ["Electrons: 6.72 mₑ along [110], 11.2 normal to the ab plane and 100 along [1−10], with a harmonic mean of 12.1. Their density-of-states mass, with all bands and valleys, is 6.92 mₑ. At the edge's own wavevector, the next band of its spin lies 0.12 eV higher. Among the states within 0.1 eV of the edge, that vertical distance falls to about 0.07 eV.", "Holes: 290 mₑ at 8° from the normal to the ab plane, 480 at 26° from b and 800 at 7° from a, with a harmonic mean of 440. Their density-of-states mass, with all bands and valleys, is 25.5 mₑ. At the edge's own wavevector, the next band of its spin lies 1.73 eV lower. Among the states within 0.1 eV of the edge, that vertical distance falls to about 1.64 eV.", "The magnetic cell is twice as large as the crystal's primitive cell. That folds the bands, so the next band can be the same one, brought from another wavevector.", "The remaining notes are on the crystal's structure and ground state.", "The crystal's structure is within 0.1 Å of space group R3.", "The crystal's relaxation began in space group R3 with 14 atoms in the primitive cell, and didn't keep that symmetry."], "on_the_method": {"known_error": "We have no test on magnets or on bands as narrow as its electrons' and holes', whose masses depend strongly on the functional and the U, and whose real carriers often hop as small polarons."}}, "run_times": {"this_property": ["r²SCAN+U single point with band energies, 5 runs (28 atoms, 90 k-points, spin-polarised): from 42 s (bands at 20 k-points) to 8.2 min (bands at 320 k-points) on 16 vCPUs, summing to 17 min.", "BoltzTraP2, band interpolation and Boltzmann transport (28 atoms, 10 bands, 338 irreducible k-points): 5 s on 4 vCPUs (AMD EPYC).", "Together these used 4.6 vCPU-hours."]}}